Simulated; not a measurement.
{"formula": "TbNbO4", "space_group": "C2/c", "property": "large polarons", "method": {"name": "r²SCAN, by Fröhlich's model and Feynman's solution of it, from the band masses, the Born charges and the vibrations at Γ", "program": "our DFT code", "known_error": "In our tests on six simple semiconductors and halides, the electrons' coupling lay within 20% of the value that follows from measurements in five (listed by Devreese, arXiv:cond-mat/0004497) and was half of it in CuCl (whose measured phonon we took from memory), and holes, edges of d or f bands and compounds of Pb, Bi or Po weren't tested; none of those tests used our PAW files with 4f in the core."}, "notes": ["With 4f held in the core, the band edges are those of the other electrons, and the real crystal may have a 4f level between them.", "Masses are in electron masses, at the polar phonons' energy from each band edge, and α is the Fröhlich coupling. The model leaves out short-range forces, which can trap a carrier whatever its α.", "Here k is in the reciprocal vectors of the cell that is given.", "The remaining notes are on the crystal's structure and ground state.", "Tb is calculated as trivalent, with its 4f electrons held in the core, so their moment and levels are left out. Its PAW file is pslibrary's, regenerated with an added f projector that was set by agreement with VASP.", "Tb's filled 4f level can really lie above the anions' bands, and narrow the gap greatly.", "The gap in r²SCAN is usually too narrow, unless a real 4f level lies inside it."], "caution": "Some of these results are doubtful; see the notes after them.", "values": {"electron_frohlich_coupling": null, "electron_polaron_binding_meV": null, "electron_polaron_mass_m_e": null, "hole_frohlich_coupling": 3.79, "hole_polaron_binding_meV": 266, "hole_polaron_mass_m_e": 6.6, "mean_longitudinal_polar_phonon_meV": 66}, "structure": {"cell": {"a": 7.106, "b": 11.018, "c": 5.104, "beta": 131.81}, "sites": [["Tb", "4e", 0, 0.1284, 0.25], ["Nb", "4e", 0, 0.6081, 0.25], ["O", "8f", 0.1593, 0.2898, 0.6612], ["O", "8f", 0.2466, 0.4675, 0.1997]], "relaxed_in": "r²SCAN", "starting_structure": "a calculated one from the Materials Project"}, "ground_state": {"method": "r²SCAN", "program": "our DFT code", "energy_above_hull_meV_per_atom": 0, "magnetic_order_without_4f_moments": "none"}, "notes_on_the_results": {"notes": ["ε∞ is 4.49 and ε₀ is 19.5, and 1/ε∞ − 1/ε₀, as a mean over directions, is 0.169. The longitudinal polar modes that screen most lie between 31 and 103 meV. One mean stands for them only roughly.", "Electrons, at a point near k = (0.11, 0.01, 0.38): the conductivity mass is 1.7, and α uses ⟨√m⟩² = 1.9. Summed over the polar modes, α is 3.41, and with a mean phonon of 66 meV the length √(ħ/2mω) is 5.5 Å. The polaron is bound by 238 meV, and its mass is 4.1. With the band's anisotropy, the coupling is taken to add to the polaron's mass as α = 3.83 would in a round band. By direction and band, the masses run from about 1.1 to 4.2 or more, so one mass stands for them only roughly. So heavy a carrier, with so short a length, may really be a small polaron, which this model doesn't describe. None of these numbers for the electrons counts as a value, since in r²SCAN another valley at the zone-boundary point k = (0, 1, 0), or a flat stretch of the band, lies within 0.05 eV of their edge, and the model leaves that out.", "Holes, at Γ: the conductivity mass is 2.0, and α uses ⟨√m⟩² = 2.3. Summed over the polar modes, α is 3.79, and with a mean phonon of 66 meV the length √(ħ/2mω) is 5.0 Å. The polaron is bound by 266 meV, and its mass is 6.6. With the band's anisotropy, the coupling is taken to add to the polaron's mass as α = 4.68 would in a round band. By direction and band, the masses run from about 1.0 to 7.6 or more, so one mass stands for them only roughly. So heavy a carrier, with so short a length, may really be a small polaron, which this model doesn't describe. Another valley at a point near k = (0.3, 1, −0.34), 0.11 eV further from the gap, is left out."]}, "run_times": {"this_property": ["Our DFT code, r²SCAN DFPT Γ-point phonons, permittivity and Born charges with their ground state (12 atoms, 60 k-points, 72-point k-mesh for the field's response in a reduced basis, 192-point k-mesh for the sum of the electric susceptibility): 3.7 min on 16 vCPUs (Intel Xeon).", "Our DFT code, r²SCAN single point with band energies (12 atoms, 60 k-points, bands at 393 k-points): 8 s on 16 vCPUs (Intel Xeon).", "Our DFT code, r²SCAN single point with band energies, 7 runs (12 atoms, 60 k-points): from 8 s (bands at 1 k-point) to 20 s (bands at 105 k-points) on 4 vCPUs (Intel Xeon), summing to 79 s.", "Together these used 67 vCPU-minutes."]}}